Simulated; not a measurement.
{"series": "Fe between the atoms in Si, at each charge, as a scatterer of heat", "what_changes": "the charge", "about": "These values are gathered from the members' own records, and the series may have further members that aren't given here. A pair of members is compared in the methods that have both. The methods disagree on it if two put it in opposite orders, each by more than any stated margin, and it's otherwise too close to tell if one is within that margin. Signs are counted likewise. A percentage is null where the mean size is within the margin. Agreement between methods doesn't show that they're right.", "quantities": [{"quantity": "the thermal resistivity that 1e20 defects per cm³ add at 300 K, in m K/kW", "methods_and_checks": ["Each value is from VASP's force constants in that method, our T-matrix for one defect, and phono3py's Boltzmann equation, with our own sum over the three lowest branches. HSE06 and PBEsol take part of their force constants from r²SCAN, so the three aren't independent. Scattering by free carriers is left out, and for dopants that give them the measured added resistivity is typically four times r²SCAN's. For other impurities r²SCAN's is typically off by a factor of 1.6, either way. Both missed our pass mark of 1.5. Defects nearly always lower the conductivity, so the tally of signs says little here."], "members": [{"member": "a charge of +1", "note": "It's rough in r²SCAN and HSE06, for a reason that its own record gives.", "r²SCAN": 6.15, "HSE06": 6.73}, {"member": "a charge of 0", "r²SCAN": 5.27, "HSE06": 5.01, "PBEsol": 5.63}], "agreement": {"all methods": {"on_each_member's_sign": {"agree": 2, "disagree": 0}, "on_each_pair's_order": {"agree": 1, "disagree": 0}}, "HSE06 against r²SCAN": {"on_each_member's_sign": {"agree": 2, "disagree": 0}, "on_each_pair's_order": {"agree": 1, "disagree": 0}, "mean_difference": 0.16, "mean_absolute_difference_as_percent_of_the_mean_size": 7.4, "mean_absolute_difference_in_changes_between_members_as_percent_of_their_mean_size": 95.5}}}, {"quantity": "the fall in the conductivity, as a mean over directions, at 300 K with 1e20 defects per cm³, in per cent", "methods_and_checks": ["Each value is from VASP's force constants in that method, our T-matrix for one defect, and phono3py's Boltzmann equation, with our own sum over the three lowest branches. HSE06 and PBEsol take part of their force constants from r²SCAN, so the three aren't independent. Scattering by free carriers is left out, and for dopants that give them the measured added resistivity is typically four times r²SCAN's. For other impurities r²SCAN's is typically off by a factor of 1.6, either way. Both missed our pass mark of 1.5. Defects nearly always lower the conductivity, so the tally of signs says little here."], "members": [{"member": "a charge of +1", "note": "It's rough in r²SCAN and HSE06, for a reason that its own record gives.", "r²SCAN": 49.4, "HSE06": 53.0}, {"member": "a charge of 0", "r²SCAN": 45.6, "HSE06": 45.6, "PBEsol": 41.8}], "agreement": {"margin": 1.0, "all methods": {"on_each_member's_sign": {"agree": 2, "disagree": 0}, "on_each_pair's_order": {"agree": 1, "disagree": 0}}, "HSE06 against r²SCAN": {"on_each_member's_sign": {"agree": 2, "disagree": 0}, "on_each_pair's_order": {"agree": 1, "disagree": 0}, "mean_difference": 1.8, "mean_absolute_difference_as_percent_of_the_mean_size": 3.8, "mean_absolute_difference_in_changes_between_members_as_percent_of_their_mean_size": 94.7}}}]}